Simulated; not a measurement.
{"film": "amorphous In–Ga–Zn oxide (In:Ga:Zn = 1:2:1)", "defect": "an oxygen vacancy", "method": "Plane-wave PAW DFT in VASP 6.6.1, with the potentials In_d, Ga_d_GW, Zn, O and H, at 450 eV, in a periodic amorphous cell of about 72 metal atoms, made self-consistent at the one k-point (¼, ¼, ¼). Each run begins with a rough one in PBEsol, which in a charged cell gives a BRMIX warning, as it starts from neutral atoms. Every run is a single point at a structure that r²SCAN relaxed in our DFT code, in a cell that a learned potential had quenched. A defect's structure is a minimum from a search about one site. It needn't be the lowest there, nor its charge the stable one. The cell has one defect for about 100 O, and a uniform background cancels any charge. Its O are matched to the perfect film's by the least movement, which also names any vacant site, and a distance from the defect is from the nearest of that site and its H. r²SCAN and LAK are meta-GGAs, and HSE06 is a screened hybrid. A shift is a core electron's binding energy, as XPS sees it, less its element's mean in the perfect cell. An initial-state shift has no hole, and is that of the depth of r²SCAN's 1s level, for the metals too. A shift with the hole comes from the cost in total energy of taking an electron from one atom's O 1s, In 3d, Ga 2p or Zn 2p shell and out of the cell, while the valence electrons relax, without spin, and the atoms and the other core electrons are held. That cost less the 1s level's depth is set against its mean over eight O, or two atoms of that metal, drawn at random from the perfect cell, and the difference is added to the initial-state shift. A defect's cell is aligned with the perfect one on the levels of the half of the atoms that lie furthest from the defect. The atoms described are any hydroxyl's O, the nearest metal to any H on metal and, where electrons are trapped, the nearby metal or pair of metals whose spheres gain most s electrons in r²SCAN. Beside an H, those must also match the metals that hold the electrons in our DFT code. If that leaves no O or no metal, the most changed one is added, which is that within 4 Å whose 1s level the defect moves most, up or down. In, Ga and Zn count as bonded to O within 2.65, 2.35 and 2.5 Å, and to H within 2.45, 2.2 and 2.25, and H to O within 1.3.", "film's_making": "The film is modelled by 8 cubic, periodic and stoichiometric cells of 171 atoms, with no surface and no hydrogen of their own. A learned potential cooled each from a melt, at 10 K/ps from 1,900 to 700 K, at no pressure. r²SCAN relaxed the cells to zero pressure, though a cube keeps a shear stress of about 1 GPa, and aged them: it put a vacancy (neutral, and +2) or a proton at each O, or a hydride beside each metal atom, relaxed, undid that and relaxed again, and kept any form that was over 0.04 eV lower with no O–O or metal–metal bond. A wider search can still find lower ones. A sputtered or ALD film isn't made so, and its structure may differ.", "known_errors": "An initial-state shift can have the wrong sign beside a defect: in our first 450 or so defects, r²SCAN's hole added 0.4 to 1.0 eV at a hydroxyl, and took 0.3 to 1.0 eV from a metal with trapped electrons, 0.2 ± 0.1 from a hydride's metal and 0.1 ± 0.2 from an O beside a vacancy. Beside a charged defect that was alone, with no free carriers, the shifts would be roughly 0.2 eV higher for each positive charge and lower for each negative one, which can be 100% of them, and that isn't added. The few drawn atoms leave the zero of the shifts with a hole unsure by about 0.04 eV, or 8% of a shift of 0.5 eV. In five defects' cells, a cutoff of 600 eV or four k-points moved r²SCAN's shifts by at most 0.01 eV, or 2% of their mean size. Between gases, such shifts were within about 5% of those of PySCF with all electrons, though each metal had only two or three gases. No larger cell was tried, and no second code has repeated a film.", "lab_check": "Against hydroxyls' measured O 1s shifts in eight crystalline hydroxides and oxyhydroxides, r²SCAN's were 14% (0.16 eV) off on average, mostly too small, which passes our bar of 25%. LAK's and HSE06's were 12% off. In amorphous InGaZnO₄, ZnGa₂O₄ and ZnAl₂O₄, seven separations of O 1s from a metal's line, less the same in that metal's own oxide, were 92% (0.23 eV) off in r²SCAN, which misses that bar, though the sources themselves scatter by 0.1 to 0.3 eV. The shifts of metal–metal bonds in GaSe and InSe had the right sign and were 33% too small, but are too few for a test. No shift at a vacancy or a hydride was checked.", "series": "XPS shifts: oxygen vacancies in amorphous In–Ga–Zn oxide (In:Ga:Zn = 1:2:1)", "cell": {"name": "cell 8, site 164", "atoms_with_no_defect": "In18 Ga36 Zn18 O99", "side_Å": 12.93, "film's_density_g/cm³": 5.66}, "charge": "+2", "metals_about_the_vacant_site_in_the_perfect_film": "Ga2Zn", "atoms_within_4_Å_of_the_defect_or_described_below,_by_their_numbers_in_this_cell,_xyz_in_Å": "the vacant site: 0.00 0.00 0.00; Ga 19: 0.35 -0.22 -1.89; O 115: -1.37 -0.71 -1.41; Zn 54: 1.15 0.06 2.02; O 95: -1.70 0.97 1.31; Ga 29: -2.59 0.10 -0.10; O 163: 2.20 -0.07 -1.46; O 100: 1.61 -1.66 1.30; O 169: -0.04 1.43 -2.67; O 129: 2.48 1.30 1.46; O 116: -0.26 -0.53 3.13; O 107: 1.28 2.92 -0.16; Zn 67: -1.36 2.43 -1.66; Zn 64: 2.67 1.73 -0.66; Zn 59: 2.97 -1.42 -0.11; Zn 63: -1.38 2.93 1.41; O 164: 0.85 -1.55 -3.06; O 118: -2.99 1.57 -1.12; Ga 26: -1.80 0.50 3.14; O 166: 0.15 2.65 2.72; O 109: 0.23 -3.76 -0.67; Ga 33: 1.69 3.06 1.72; Ga 27: -2.18 -0.96 -3.17", "about_this_form": ["A wider search in r²SCAN has since found a lower form at this site and charge."], "atoms": [{"line": "O 1s of atom 115", "is": "the most changed O within 4 Å", "neighbours_(and_how_many_O_each_metal_has)": "Ga at 1.85 Å (4 O), Ga at 1.95 Å (4 O), Ga at 1.97 Å (4 O)", "from_the_defect_Å": 2.09, "in_the_perfect_film": "Ga at 1.82 Å (4 O), Ga at 1.95 Å (5 O), Ga at 1.98 Å (5 O)", "moved_from_there_Å": 0.62, "initial-state_shift_in_r²SCAN_eV": 0.96, "of_which_the_change_from_the_perfect_film_eV": 0.9, "shift_with_the_hole_eV": {"r²SCAN": 1.01, "LAK": 1.03, "HSE06": 1.07}}, {"line": "Ga 2p of atom 19", "is": "the most changed metal within 4 Å", "neighbours": "O at 1.84, 1.85, 1.87 and 1.90 Å; nearest metal Ga at 2.80 Å", "from_the_defect_Å": 1.93, "in_the_perfect_film": "O at 1.88, 1.88, 1.88, 1.95 and 2.02 Å; nearest metal Ga at 2.80 Å", "moved_from_there_Å": 0.16, "initial-state_shift_in_r²SCAN_eV": 0.85, "of_which_the_change_from_the_perfect_film_eV": 0.91, "shift_with_the_hole_eV": {"r²SCAN": 0.8, "LAK": 0.8, "HSE06": 0.89}}], "other_atoms_within_4_Å": {"columns": "the atom (and its neighbours), its distance from the defect in Å, its initial-state shift in r²SCAN, and the change in that from the perfect film, in eV", "rows": ["Zn 54 (3 O, was 4 O) 2.33 0.67 0.66", "O 95 (Ga2Zn, was InGa2Zn) 2.36 0.36 0.22", "Ga 29 (4 O, was 5 O) 2.60 0.13 0.18", "O 163 (Ga2Zn2) 2.64 1.28 0.50", "O 100 (GaZn2, was Ga2Zn2) 2.65 -0.16 -0.72", "O 169 (Ga2Zn) 3.03 0.77 0.65", "O 129 (GaZn3) 3.15 0.35 0.15", "O 116 (Ga2Zn) 3.19 0.33 0.00", "O 107 (InGaZn, was InGaZn2) 3.19 -0.52 -0.41", "Zn 67 (3 O, was 4 O) 3.24 0.80 0.58", "Zn 64 (4 O) 3.25 0.19 -0.12", "Zn 59 (4 O) 3.30 -0.04 -0.47", "Zn 63 (4 O) 3.53 0.23 0.13", "O 164 (InGa2Zn) 3.53 0.26 0.23", "O 118 (Ga2Zn) 3.56 -0.30 0.03", "Ga 26 (4 O) 3.65 0.05 0.28", "O 166 (Ga2Zn) 3.80 0.14 0.02", "O 109 (InGa2) 3.83 0.17 -0.28", "Ga 33 (5 O) 3.89 -0.17 -0.24", "Ga 27 (4 O) 3.96 0.43 0.27"]}, "initial-state_shifts_in_r²SCAN_of_the_cell's_98_O": {"mean_change_from_the_perfect_film_of_the_12_within_4_Å_eV": 0.11, "greatest_eV": {"here": 1.28, "at_the_same_sites_in_the_perfect_film": 0.93}, "number_over_+0.8_eV": {"here": 3, "at_the_same_sites_in_the_perfect_film": 1}}, "rough_addition_to_the_shifts_beside_the_defect_if_it_were_alone,_with_no_background_or_free_carriers,_as_a_point_charge_in_the_film's_calculated_static_permittivity_eV": 0.42, "mean_seconds_for_one_hole_on_16_vCPUs,_with_the_last_two_starting_from_r²SCAN's_orbitals": {"the start in PBEsol": 268, "r²SCAN": 447, "LAK": 506, "HSE06": 2569}, "run_times": ["r²SCAN ground state, with core levels and field gradients, in VASP, 2 runs (170 to 171 atoms): 720 to 934 s each on 16 vCPUs (AMD EPYC, Intel Xeon).", "single points with a core hole in r²SCAN, then LAK, then HSE06, in VASP, 2 runs (170 atoms): 2,931 to 4,651 s each on 16 vCPUs (Intel Xeon).", "LAK ground state, with core levels and field gradients, in VASP (170 atoms): 1,080 s on 16 vCPUs (AMD EPYC).", "HSE06 ground state, with core levels and field gradients, in VASP (170 atoms): 3,664 s on 16 vCPUs (Intel Xeon)."]}